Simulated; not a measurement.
{"formula": "MgHgO2", "space_group": "C2/c", "property": "lattice thermal conductivity", "of": {"temperature_K": 600}, "method": {"name": "the phonons' Boltzmann equation with three-phonon, four-phonon and isotope scattering, and wave-like tunnelling between branches, on forces from r²SCAN", "program": "The DFT code, phono3py 4.13 and FourPhonon 1.3, with our own scripts for the force constants", "known_error": "In our test of r²SCAN near 300 K on 7 crystals with such strongly damped phonons, it was typically a factor of 1.4 from the measured value, and mostly too low."}, "notes": ["The crystal is taken as perfectly ordered, and any mixing of its elements on one kind of site, as in a solid solution, would usually lower the conductivity, and greatly if their masses differ widely.", "The conductivity is a mean over directions, for the perfect lattice as it is at 0 K, whether or not that survives to this temperature.", "The force constants were fitted to the forces in 178 randomly displaced supercells, with Born charges found by perturbation theory with r²SCAN.", "The strongest bonds set the cubic forces' share, which says little of a loosely held atom.", "The carriers' medians are weighted by the heat that each mode carries, and that of the free path needn't be the product of the other two. These medians follow whichever modes still carry the heat, so more scattering can raise them.", "Branches are counted from the lowest at each wavevector.", "The phonons' mesh has 1,350 wavevectors, and a listed mode's share of the heat is that of all its equivalent wavevectors together. The modes nearest Γ also stand for the longer waves that the mesh misses, so their shares, and those of the lowest frequencies, depend on the mesh. The four-phonon rates are sampled at random, so the lifetime and share of a mode that is scattered mostly that way can be far off.", "Tunnelling between branches is in the conductivity, and is left out of the shares of the heat and of the medians.", "The grains' walls are taken to scatter every phonon. The values by axis within one grain have the bulk crystal's tunnelling.", "Wavevectors q are in the reciprocal axes of the conventional cell.", "The values leave out spin–orbit coupling.", "The remaining notes are on the crystal's structure and ground state.", "The gap in r²SCAN is typically 20 to 30% too narrow, by our tests."], "caution": "Some of these results are doubtful; see the notes after them.", "structure": {"cell": {"a": 12.471, "b": 3.141, "c": 5.713, "beta": 111.36}, "sites": [["Mg", "4c", 0.25, 0.25, 0], ["Hg", "4a", 0, 0, 0], ["O", "8f", 0.1598, 0.2361, 0.5985]], "relaxed_in": "r²SCAN", "starting_structure": "a calculated one from the Alexandria database"}, "values": {"conductivity_W_per_m_K": 5.6, "conductivity_by_axis_W_per_m_K": {"a": 6.7, "b": 4.7, "c": 5.9}, "principal_conductivities_W_per_m_K": [4.7, 5.2, 6.8], "isotopically_pure_conductivity_W_per_m_K": 5.6, "conductivity_in_100_nm_grains_W_per_m_K": 4.5, "conductivity_by_axis_within_one_100_nm_grain_W_per_m_K": {"a": 4.7, "b": 4.2, "c": 5.2}, "frequency_below_which_heat_is_carried_in_100_nm_grains_cm-1": {"50%": 82, "90%": 230}, "percent_of_heat_by_the_lowest_three_branches_in_100_nm_grains": 46, "lattice_thermal_diffusivity_mm2_per_s": 1.9, "isochoric_heat_capacity_MJ_per_m3_K": 3.0, "heat_carriers": {"median_free_path_nm": 12, "median_speed_km_per_s": 2.6, "median_lifetime_ps": 5.6, "percent_of_heat_capacity_that_carries_half_the_heat": 3.6}, "frequency_below_which_heat_is_carried_cm-1": {"50%": 70, "90%": 212}, "percent_of_heat_by_frequency_cm-1": {"0 to 50": 32, "50 to 100": 36, "100 to 150": 12, "150 to 200": 7, "200 to 250": 6, "250 to 300": 2, "over 300": 4}, "percent_of_heat_by_branch": {"1": 18, "2": 20, "3": 15, "4": 12, "5": 6, "6": 6, "7 to 24": 22}, "modes_that_carry_the_most_heat": [{"branch": 2, "at": "q = (0, 0, 1/9)", "equivalent_wavevectors": 2, "frequency_cm-1": 16, "speed_km_per_s": 4.9, "lifetime_ps": 98, "percent_of_heat": 5.1}, {"branch": 3, "at": "q = (1/5, 0, 0)", "equivalent_wavevectors": 2, "frequency_cm-1": 36, "speed_km_per_s": 6.0, "lifetime_ps": 30, "percent_of_heat": 1.8}, {"branch": 1, "at": "q = (1/5, 1/15, −1/9)", "equivalent_wavevectors": 4, "frequency_cm-1": 25, "speed_km_per_s": 3.7, "lifetime_ps": 34, "percent_of_heat": 1.7}, {"branch": 2, "at": "q = (1/5, 0, −1/9)", "equivalent_wavevectors": 2, "frequency_cm-1": 23, "speed_km_per_s": 4.6, "lifetime_ps": 34, "percent_of_heat": 1.5}, {"branch": 1, "at": "q = (0, 1/15, 1/9)", "equivalent_wavevectors": 4, "frequency_cm-1": 20, "speed_km_per_s": 3.5, "lifetime_ps": 27, "percent_of_heat": 1.2}, {"branch": 2, "at": "q = (1/5, 1/15, 0)", "equivalent_wavevectors": 4, "frequency_cm-1": 29, "speed_km_per_s": 3.0, "lifetime_ps": 27, "percent_of_heat": 0.9}, {"branch": 3, "at": "q = (1/5, 1/15, 0)", "equivalent_wavevectors": 4, "frequency_cm-1": 41, "speed_km_per_s": 4.4, "lifetime_ps": 12, "percent_of_heat": 0.9}, {"branch": 2, "at": "q = (0, 0, 2/9)", "equivalent_wavevectors": 2, "frequency_cm-1": 31, "speed_km_per_s": 4.5, "lifetime_ps": 21, "percent_of_heat": 0.6}], "heat_capacity_weighted_anharmonic_linewidth_percent_of_frequency": 5.7, "cubic_forces_at_classical_thermal_displacements_percent_of_harmonic": 24, "four_phonon_percent_of_heat_carrying_phonons_scattering": 15, "tunnelling_percent_of_conductivity": 8}, "ground_state": {"method": "r²SCAN", "program": "dft", "energy_above_hull_meV_per_atom": 48, "magnetic_order": "none"}, "notes_on_the_results": {"notes": ["The direction of the lowest principal value lies along b.", "The conductivity would be 22% higher without four-phonon scattering, and 2% lower in the relaxation-time approximation.", "Our own correction for the longest sound waves, which phono3py's mesh samples poorly, gives 7% of the conductivity.", "Tunnelling isn't calculated again for the mean values without four-phonon scattering, with one isotope of each element and in grains, but is held at 0.44 W/(m K).", "By the fitted force constants, the lowest optical mode at Γ is 44 cm⁻¹, moving the atoms mostly along b, with 98% of its kinetic energy on Hg; and the lowest mode of the waves that double the cell, at the zone-boundary point q = (1, 0, 0), is 39 cm⁻¹, moving the atoms mostly along b, with 98% of its kinetic energy on Hg. Under 40 cm⁻¹ the fit can be off by tens of cm⁻¹, and can hide a weak instability.", "At 600 K its phonons are strongly damped. Heat then also shifts their frequencies, which is left out, and can change the value by a third or more.", "A separate calculation of its harmonic spectrum, by frozen waves, found no imaginary mode at its own wavevectors.", "The remaining notes are on the crystal's structure and ground state.", "The crystal lies 48 meV per atom above another structure of this formula, one built by analogy with a form of CaHgO₂, in space group R-3m."]}, "run_times": {"this_property": ["Drawing of randomly displaced supercells: 2 s on 4 vCPUs (AMD EPYC).", "r²SCAN single point, 182 runs: from 5 s (24 atoms, 2×2×2 k-mesh) to 32 s (40 atoms, 12 k-points) on 4 vCPUs (AMD EPYC), summing to 45 min.", "r²SCAN DFPT permittivity and Born charges with their ground state (8 atoms, 160 k-points, further k-points of its own for the field's response): 11 s on 16 vCPUs (AMD EPYC).", "phono3py and FourPhonon, phonon Boltzmann transport with three-phonon scattering and randomly sampled four-phonon processes, after a fit of force constants to given forces (8 atoms, 1,350 three-phonon q-points): 6.1 min on 16 vCPUs (AMD EPYC).", "Together these used 4.7 vCPU-hours."]}}